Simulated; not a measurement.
{"formula": "Na2AuSb", "space_group": "Cmcm", "property": "point defect", "of": {"defect": "Na on Au's site"}, "method": {"name": "HSE06 supercell at one k-point, with the atoms held where r²SCAN+rVV10 left them after a search in PBEsol, and corrected for its size", "program": "VASP 6.6.1, with our DFT code for the band gap and the permittivities, and pydefect 0.10.1 for the correction"}, "notes": ["Charges from +2 to −2 were calculated, in a supercell of 48 atoms whose images lie 10.9 Å apart. There, at one mean-value k-point, away from Γ, VASP relaxed 15 defect structures with PBEsol, and then, with r²SCAN+rVV10, the best at each charge that the defect held. A relaxation stops, often at its first step in the second functional, once it is predicted to gain under 4 meV more in the first or 8 meV in the second, and that gain is counted. One that runs out of steps may have up to 50 meV left. The size correction (after Kumagai and Oba) uses a static permittivity of 11 to 29 by axis.", "An electron that might trap itself beside it wasn't sought. Only the nearest neighbours are listed, so longer bonds may be left out.", "The remaining notes are on the crystal's structure and ground state.", "Without spin–orbit coupling, a narrow gap in r²SCAN+rVV10 of a compound of Sb, Te, Hg or Tl can be too wide as well as too narrow.", "With spin–orbit coupling a gap in r²SCAN+rVV10 is usually too narrow, so it needn't be nearer the real one than the gap without."], "structure": {"cell": {"a": 9.181, "b": 7.519, "c": 5.82}, "sites": [["Na", "8g", 0.1784, 0.3365, 0.25], ["Au", "4a", 0, 0, 0], ["Sb", "4c", 0, 0.7019, 0.25]], "relaxed_in": "r²SCAN+rVV10", "starting_structure": "a measured one from the Crystallography Open Database"}, "values": {"host_band_gap_eV": 0.67, "stable_charges": [0], "transition_levels": []}, "ground_state": {"method": "r²SCAN+rVV10", "program": "our DFT code", "energy_above_hull_meV_per_atom": 0, "magnetic_order": "none"}, "notes_on_the_results": {"notes": ["VASP then ran HSE06 on one of the defect's structures and on the perfect cell, with the atoms held. Those are the states that were stable in r²SCAN or might become so, and the hybrid hasn't tested any other charge. The valence-band top is the perfect cell's highest level, moved by r²SCAN's step from its k-point to the true top, and the gap of 0.7 eV is HSE06's by our DFT code. These values leave out spin–orbit coupling, which narrows the ground state's gap by 0.15 eV.", "The defect is neutral at every Fermi level, with no level found in the gap. No positive state was found to be stable in the gap. No negative state was found to be stable in the gap.", "Counting from the valence-band top, the study from r²SCAN+rVV10's energies, in the same gap, has no level in the gap.", "At a charge of 0, it has 2 Sb at 2.85 Å and 2 Au at 2.93 Å, where Au had 2 Sb at 2.67 Å and 2 Au at 2.91 Å."], "on_the_method": {"known_error": "This sort of defect wasn't checked systematically, but donors' levels deeper than 0.1 eV were 0.3 eV from measured ones on average, and anion vacancies' 0.5 eV."}}, "run_times": {"this_property": ["Our DFT code, r²SCAN single point, 2 runs (8 atoms): 9 s (48 k-points) and 17 s (192 k-points) on 4 vCPUs (Intel Xeon).", "Our DFT code, r²SCAN single point with band energies, 2 runs (8 atoms, 120 k-points): 19 s (bands at 64 k-points) and 23 s (bands at 118 k-points) on 4 vCPUs (AMD EPYC).", "Our DFT code, HSE06 single point with band energies (8 atoms, 105 k-points, bands at 7 k-points): 1.9 min on 16 vCPUs (AMD EPYC).", "Our DFT code, r²SCAN single point with band energies (8 atoms, 108 k-points, bands at 4 k-points): 11 s on 4 vCPUs (AMD EPYC).", "Our DFT code, r²SCAN DFPT Γ-point phonons, permittivity and Born charges with their ground state (8 atoms, 192 k-points, 1,200-point k-mesh for the density and further k-points of its own for the field's response): 1.8 min on 16 vCPUs (AMD EPYC).", "pydefect, finite-size charge corrections, 12 runs: 2 to 4 s each on 4 vCPUs (Intel Xeon), summing to 35 s.", "Its runs, timed or not, include those on the perfect crystal, and the semilocal search for the defect's structures."]}}